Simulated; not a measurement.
{"formula": "Ca3Bi2", "space_group": "P-3m1", "property": "infrared spectrum", "method": {"name": "r²SCAN+rVV10, from the harmonic vibrations at Γ and the Born charges, with the response to a field in r²SCAN", "program": "dft", "known_error": "In our tests of r²SCAN on 200 measured infrared and Raman lines of 41 crystals, half of the frequencies were within 1.6% and nine in ten within 7%, soft ones worst, but no intensity was compared with a measurement."}, "notes": ["By symmetry, the optical modes are 2A1g + 2Eg, seen in Raman spectra alone; and 2A2u + 2Eu, seen in infrared spectra alone.", "Only a few kinds of bond are examined in naming a mode's motion, so it may also stretch others.", "The lines are at their harmonic, transverse frequencies. Stability away from Γ wasn't calculated. Intensities are areas, averaged over directions and for a mole of the formula as it's written. A relative one has the largest as 100, and is null where symmetry forbids the line. Brackets give the direction of the field that is absorbed. Only the main shares of the kinetic energy are given.", "The values leave out spin–orbit coupling.", "The remaining notes are on the crystal's structure and ground state.", "Without spin–orbit coupling, the gap in r²SCAN+rVV10 of a compound of Pb, Bi or Po can be far wider than the real one, as it is in PbTe and Bi₂Te₃.", "With spin–orbit coupling a gap in r²SCAN+rVV10 is usually too narrow, so it needn't be nearer the real one than the gap without."], "caution": "The crystal's structure or ground state is in some doubt; see the notes after the results.", "values": {"infrared_active_lines": 4, "strongest_line_cm-1": 130, "its_intensity_km_per_mol": 458, "total_intensity_km_per_mol": 1150, "highest_polar_longitudinal_frequency_cm-1": 196, "lines": [{"frequency_cm-1": 60, "symmetry": "Eg", "relative_intensity": null, "raman_active": true, "kinetic_energy": "Bi 91%"}, {"frequency_cm-1": 73, "symmetry": "A1g", "relative_intensity": null, "raman_active": true, "kinetic_energy": "Bi 99%"}, {"frequency_cm-1": 110, "symmetry": "A2u (∥ c)", "relative_intensity": 79, "raman_active": false, "kinetic_energy": "Ca 78%, Bi 22%"}, {"frequency_cm-1": 130, "symmetry": "Eu (⊥ c)", "relative_intensity": 100, "raman_active": false, "kinetic_energy": "Ca 91%", "motion": "stretches Ca–Bi"}, {"frequency_cm-1": 149, "symmetry": "A1g", "relative_intensity": null, "raman_active": true, "kinetic_energy": "Ca 99%"}, {"frequency_cm-1": 171, "symmetry": "A2u (∥ c)", "relative_intensity": 2, "raman_active": false, "kinetic_energy": "Ca 100%"}, {"frequency_cm-1": 174, "symmetry": "Eu (⊥ c)", "relative_intensity": 70, "raman_active": false, "kinetic_energy": "Ca 86%"}, {"frequency_cm-1": 186, "symmetry": "Eg", "relative_intensity": null, "raman_active": true, "kinetic_energy": "Ca 91%"}]}, "structure": {"cell": {"a": 5.206, "c": 7.456}, "sites": [["Ca", "1a", 0, 0, 0], ["Ca", "2d", "1/3", "2/3", 0.3376], ["Bi", "2d", "1/3", "2/3", 0.7802]], "relaxed_in": "r²SCAN+rVV10", "starting_structure": "a calculated one from the Open Quantum Materials Database"}, "ground_state": {"method": "r²SCAN+rVV10", "program": "dft", "energy_above_hull_meV_per_atom": 27, "magnetic_order": "none"}, "notes_on_the_results": {"notes": ["The Born charges, as means over directions and each element's atoms, are 1.98 for Ca and −2.97 for Bi. A line's dipole needn't follow from the mean Born charges, since their principal values run from 1.30 to 2.63 for Ca.", "The remaining notes are on the crystal's structure and ground state.", "The crystal lies 27 meV per atom above another structure of this formula, one from our own calculations in space group Pnma."]}, "run_times": {"this_property": ["r²SCAN+rVV10 finite-difference Γ-point phonons with their ground state (5 atoms, 144 k-points): 33 s on 16 vCPUs (Intel Xeon).", "r²SCAN DFPT permittivity and Born charges with their ground state (5 atoms, 144 k-points, further k-points of its own for the field's response): 26 s on 16 vCPUs (AMD EPYC).", "Together these used 16 vCPU-minutes."]}}